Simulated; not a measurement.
{"formula": "Zr2Co2Au", "space_group": "P4/mbm", "property": "magnetic moments under pressure", "method": {"name": "r²SCAN, from cells of slightly less and more volume with the shape and atoms relaxed, at 0 K", "program": "dft", "known_error": "In our tests of r²SCAN on three strongly magnetic metals, the net moment's fall with pressure was within 12% of the measured one in two of them, but three times too small in YFe₂, and in 29 crystals whose d ln m/d ln V was 1 or more, another meta-GGA found no magnetic order in half, and typically differed by a factor of two in the rest."}, "notes": ["The values leave out spin–orbit coupling.", "The remaining notes are on the crystal's structure and ground state.", "r²SCAN puts the magnetic metals Cr, Fe and Co too low in energy beside many of their compounds, so one that has been made can seem unstable, most of all where that element is among its competing phases.", "r²SCAN can give a metal moments that are too large, or that the real one lacks, and can choose the wrong order."], "values": {"log_moment_slope_with_log_volume": 1.73, "hydrostatic_bulk_modulus_GPa": 146}, "structure": {"cell": {"a": 7.044, "c": 3.312}, "sites": [["Zr", "4g", 0.1786, 0.6786, 0], ["Co", "4h", 0.3821, 0.8821, 0.5], ["Au", "2b", 0, 0, 0.5]], "relaxed_in": "r²SCAN", "starting_structure": "a calculated one from the Open Quantum Materials Database"}, "ground_state": {"method": "r²SCAN", "program": "dft", "energy_above_hull_meV_per_atom": 26, "magnetic_order": "antiferromagnetic"}, "notes_on_the_results": {"notes": ["With 2% less and more volume (steps of 0.02 in ln V), and the shape and atoms relaxed, in the same magnetic order, the pressure changes by +3.05 and −2.79 GPa, which is a bulk modulus of 146 GPa. Each 1% of volume changes a by 0.32% and c by 0.36%.", "The integral of the spin density's size, which is 0.66 μB per atom, changes by −3.49% when squeezed and by +3.41% when stretched, so d ln m/d ln V is 1.73."]}, "run_times": {"this_property": ["r²SCAN relaxation in a fixed cell, 5 runs (10 atoms, 500 k-points, spin-polarised): from 25 s (1 step) to 40 s (3 steps) on 16 vCPUs (AMD EPYC), summing to 2.7 min."]}}